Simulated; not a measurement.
{"material": "amorphous Al₆₀Si₂₁Ge₁₀Y₉ oxide", "family": "silicate glasses and oxynitrides", "design": {"base": "Al", "second": "Si", "second_percent": 21, "third": "Ge", "third_percent": 10, "fourth": "Y", "fourth_percent": 9, "nitrogen": 0}, "nominal_atomic_percent": {"Al": 22.6, "Ge": 3.77, "O": 62.34, "Si": 7.91, "Y": 3.39}, "method": "One cell of this glass, which learned potentials quenched from the melt and DFT then relaxed. One cell's values scatter about the glass's. Springs kept the hot anions from pairing. So fast a quench leaves more disorder than a real glass has, and the composition may really crystallise or unmix. VASP then calculated the cells in r²SCAN+rVV10 at one k-point, without spin. A cell counts as relaxed if no force is over 0.15 eV/Å. A learned potential proposes how the ions follow a strain or a field, and directions in which it slides are pinned. That can leave one cell's modulus a fifth too high. The moduli are Voigt's averages, an upper bound. Neighbours are counted within 1.32 times the cation's usual distance to its three nearest anions, and their means are over the cations. The mean bond length averages each kind of bond's median. The formation energy is from the elements' crystals and molecules, whose runs had their own cutoff and k-meshes, with no correction. The electrons' responses are plain r²SCAN's. The spectrum is of independent electrons on a finer mesh, with the empty bands raised by HSE06's shift. Tauc's line is fitted where α is 30,000 to 200,000 per cm, and no gap is given where it ends well below the cells' lowest transitions. The index is at 633 nm, from ε∞ in a finite field, with that spectrum's dispersion.", "check_against_measurements": {"summary": "Against measurements on dense films and bulk glasses of oxides and oxynitrides, this method's mean error, and its root-mean-square error in a change, were: density 1% low and 5% (45 cases); Young's modulus 18% low and 21% (29 cases); index 1% high and 3% (34 cases); dielectric constant κ 3% low and 37% (76 cases); Tauc gap 13% low and 23% (31 cases, and 1 with no value). Over amorphous materials of all sorts, they were 1% high and 2% for 50 bond lengths, and 1% high and 13% for 53 coordination numbers. No formation energy or thermal conductivity was compared.", "properties": {"density": {"bar": "met", "least_change_taken_as_resolved": "12%"}, "Young's modulus": {"bar": "missed, with an error in a change of 21% (23% among films), against a bar of 11% and 64% for predicting no change", "least_change_taken_as_resolved": "26%"}, "refractive index": {"bar": "missed, with an error in a change of 4.1% among films, against a bar of 3.5% and 19% for predicting no change", "least_change_taken_as_resolved": "7%"}, "dielectric constant κ": {"bar": "missed, with an error in a change of 37% (45% among films), against a bar of 15% and 90% for predicting no change", "least_change_taken_as_resolved": "57%"}, "Tauc gap": {"bar": "missed, with an error in a change of 23%, against a bar of 9% and 39% for predicting no change", "least_change_taken_as_resolved": "26%"}, "mean bond length": {"bar": "missed, with an error in a change of 2.7% among films, against a bar of 2% and 22% for predicting no change", "least_change_taken_as_resolved": "4%"}, "mean coordination number": {"bar": "missed, with an error in a change of 13% (15% among films), against a bar of 10% and 69% for predicting no change", "least_change_taken_as_resolved": "17%"}}}, "atoms_in_the_cell": {"Al": 22, "Ge": 3, "O": 61, "Si": 8, "Y": 4}, "density_g_per_cm3": 3.393, "youngs_modulus_gpa": 130.718, "mean_coordination": 4.811, "mean_bond_length_angstrom": 1.859, "formation_energy_ev_per_atom": -3.102, "static_dielectric_constant": 7.822, "refractive_index": 1.68, "tauc_gap_ev": 5.678, "bulk_modulus_gpa": 106.614, "shear_modulus_gpa": 50.445, "electronic_dielectric_constant": 2.78, "hse06_gap_between_levels_at_gamma_ev": 5.196, "failures": [], "structure_from_the_learned_potential": {"cubic_cell_side_angstrom": 10.534, "positions_angstrom": {"Al": [[4.706, 2.728, 0.001], [4.686, 7.942, 8.599], [10.372, 0.272, 5.653], [3.821, 9.069, 5.717], [3.006, 6.63, 7.019], [2.214, 2.077, 1.443], [8.542, 4.814, 8.017], [4.68, 3.128, 4.83], [4.44, 5.274, 9.798], [4.318, 7.287, 1.271], [7.521, 0.72, 0.001], [0.275, 7.843, 9.542], [6.702, 7.964, 6.11], [0.037, 10.086, 0.729], [7.546, 6.709, 3.08], [10.449, 8.731, 3.558], [9.709, 7.072, 1.422], [9.549, 2.274, 1.233], [0.743, 4.82, 0.789], [3.436, 4.415, 2.244], [2.726, 9.629, 2.421], [8.549, 0.534, 3.104]], "Ge": [[4.86, 6.226, 4.112], [8.107, 1.407, 7.458], [2.907, 0.936, 4.606]], "O": [[2.961, 5.722, 3.499], [5.334, 3.793, 6.295], [8.163, 0.476, 8.888], [0.527, 1.365, 0.956], [5.486, 6.926, 2.572], [1.293, 3.975, 9.844], [9.693, 10.214, 4.15], [10.228, 4.656, 7.584], [9.584, 1.54, 6.551], [2.82, 7.804, 2.137], [6.825, 0.907, 6.398], [8.011, 2.371, 0.31], [4.972, 1.366, 4.579], [1.21, 7.759, 4.236], [4.059, 7.081, 5.475], [2.971, 2.79, 4.833], [8.869, 2.306, 3.009], [7.674, 3.162, 7.666], [3.211, 9.627, 4.146], [6.67, 9.623, 0.18], [1.781, 3.771, 1.907], [4.059, 6.207, 8.341], [8.27, 8.718, 6.087], [0.084, 6.35, 10.506], [7.044, 0.12, 3.752], [3.775, 3.627, 9.191], [5.585, 1.183, 10.465], [0.642, 6.179, 2.241], [1.29, 6.961, 8.194], [7.539, 5.376, 6.685], [5.2, 7.279, 10.25], [1.813, 2.167, 7.881], [10.044, 4.011, 4.67], [8.028, 5.589, 9.419], [4.369, 9.666, 9.231], [5.598, 9.352, 5.509], [6.586, 6.825, 4.689], [3.298, 0.205, 6.286], [4.015, 2.859, 1.594], [2.782, 1.637, 10.208], [7.903, 6.691, 1.271], [9.77, 4.003, 1.119], [1.172, 1.154, 5.064], [9.6, 8.544, 0.38], [2.617, 0.905, 2.723], [1.067, 9.479, 9.797], [9.374, 8.03, 8.431], [9.11, 7.697, 3.099], [1.873, 5.381, 6.39], [10.105, 6.888, 6.23], [8.853, 0.298, 1.361], [4.949, 4.459, 3.654], [4.203, 9.567, 1.287], [3.334, 8.404, 7.334], [0.212, 9.473, 6.7], [7.966, 4.92, 3.097], [6.258, 7.895, 7.812], [5.724, 4.194, 10.419], [3.639, 5.618, 0.866], [0.863, 9.426, 2.183], [7.488, 3.242, 4.985]], "Si": [[5.113, 10.124, 0.075], [0.533, 5.968, 7.143], [9.605, 8.307, 6.853], [8.682, 3.709, 3.939], [1.847, 6.84, 3.087], [6.912, 3.949, 6.328], [2.286, 2.924, 9.224], [6.153, 0.321, 5.049]], "Y": [[7.584, 7.747, 9.781], [2.405, 10.475, 8.317], [7.664, 4.526, 0.737], [1.014, 3.2, 5.957]]}}, "structure_relaxed_by_dft": {"cubic_cell_side_angstrom": 10.503, "positions_angstrom": {"Al": [[4.681, 2.718, 10.499], [4.673, 7.924, 8.568], [10.353, 0.271, 5.636], [3.804, 9.036, 5.698], [2.976, 6.62, 7.006], [2.215, 2.077, 1.436], [8.51, 4.78, 7.999], [4.672, 3.12, 4.791], [4.437, 5.281, 9.779], [4.3, 7.309, 1.27], [7.508, 0.71, 0.002], [0.28, 7.829, 9.517], [6.688, 7.951, 6.089], [0.044, 10.06, 0.724], [7.513, 6.701, 3.072], [10.413, 8.704, 3.556], [9.68, 7.052, 1.421], [9.525, 2.27, 1.223], [0.744, 4.811, 0.789], [3.433, 4.41, 2.246], [2.708, 9.587, 2.415], [8.529, 0.535, 3.093]], "Ge": [[4.849, 6.217, 4.105], [8.076, 1.384, 7.436], [2.914, 0.935, 4.576]], "O": [[2.955, 5.698, 3.509], [5.293, 3.771, 6.278], [8.141, 0.44, 8.861], [0.534, 1.367, 0.937], [5.471, 6.934, 2.567], [1.275, 3.962, 9.81], [9.666, 10.189, 4.139], [10.194, 4.619, 7.565], [9.555, 1.53, 6.529], [2.79, 7.768, 2.146], [6.778, 0.9, 6.385], [8.004, 2.364, 0.279], [4.953, 1.358, 4.542], [1.197, 7.738, 4.253], [4.037, 7.066, 5.469], [2.962, 2.799, 4.782], [8.837, 2.304, 2.993], [7.639, 3.138, 7.653], [3.199, 9.586, 4.129], [6.662, 9.585, 0.199], [1.781, 3.767, 1.898], [4.044, 6.195, 8.314], [8.251, 8.718, 6.066], [0.116, 6.345, 10.485], [7.023, 0.11, 3.728], [3.76, 3.637, 9.158], [5.568, 1.173, 10.46], [0.62, 6.151, 2.26], [1.285, 6.94, 8.162], [7.505, 5.356, 6.676], [5.186, 7.251, 10.217], [1.809, 2.157, 7.846], [10.018, 4.006, 4.654], [8.018, 5.568, 9.402], [4.362, 9.637, 9.208], [5.579, 9.312, 5.48], [6.569, 6.805, 4.685], [3.306, 0.213, 6.265], [4.013, 2.857, 1.601], [2.8, 1.648, 10.179], [7.877, 6.676, 1.267], [9.742, 4.0, 1.129], [1.176, 1.148, 5.034], [9.575, 8.526, 0.378], [2.619, 0.89, 2.692], [1.085, 9.452, 9.776], [9.354, 8.014, 8.407], [9.071, 7.683, 3.097], [1.864, 5.362, 6.362], [10.055, 6.853, 6.211], [8.839, 0.304, 1.355], [4.955, 4.454, 3.627], [4.196, 9.477, 1.284], [3.318, 8.391, 7.319], [0.239, 9.436, 6.672], [7.932, 4.913, 3.095], [6.246, 7.883, 7.786], [5.704, 4.18, 10.388], [3.63, 5.619, 0.874], [0.855, 9.399, 2.184], [7.457, 3.221, 4.975]], "Si": [[5.107, 10.084, 0.084], [0.52, 5.934, 7.121], [9.584, 8.285, 6.831], [8.649, 3.703, 3.929], [1.828, 6.806, 3.106], [6.872, 3.93, 6.317], [2.279, 2.926, 9.186], [6.128, 0.31, 5.025]], "Y": [[7.562, 7.715, 9.751], [2.401, 10.451, 8.278], [7.633, 4.508, 0.748], [1.021, 3.194, 5.923]]}}, "run_times": ["melt and quench on the learned potential PET-MAD-S 1.6 (with VASP's single points, to correct its pressure), 6 runs (98 to 101 atoms): 6,228 to 6,896 s each on 4 vCPUs (AMD EPYC).", "r²SCAN+rVV10 relaxation in VASP, 6 runs (98 to 101 atoms): 314 to 759 s each on 16 vCPUs (AMD EPYC, Intel Xeon).", "r²SCAN response to a field in VASP, 4 runs (98 to 101 atoms): 580 to 1,502 s each on 16 vCPUs (AMD EPYC, Intel Xeon).", "r²SCAN+rVV10 force constants in VASP, 4 runs (98 to 101 atoms): 905 to 1,277 s each on 16 vCPUs (AMD EPYC, Intel Xeon).", "r²SCAN+rVV10 elastic constants in VASP, 6 runs (98 to 101 atoms): 1,300 to 1,836 s each on 16 vCPUs (AMD EPYC, Intel Xeon).", "HSE06 levels in VASP, 4 runs (98 to 101 atoms): 140 to 209 s each on 16 vCPUs (AMD EPYC, Intel Xeon).", "r²SCAN optical spectrum in VASP, 4 runs (98 to 101 atoms): 367 to 1,618 s each on 16 vCPUs (AMD EPYC, Intel Xeon)."]}